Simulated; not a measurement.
{"formula": "Ti5GaAs2", "space_group": "I4/mcm", "property": "optical response and colour of a metal", "method": {"name": "r²SCAN", "program": "dft", "known_error": "In our tests on 21 metals, its reflectance near 633 nm missed the measured one by 4 percentage points in the median, but by 19 to 28 in copper, TiN and AuAl₂, and in an earlier test by 38 in VN."}, "notes": ["The spectrum is that of independent particles, without local fields or spin–orbit coupling. The free electrons' damping isn't calculated, but taken as 0.1 eV. The transitions between bands are smeared by 0.1 eV, and their lifetimes, which would smooth peaks and dips, are left out.", "A reflectance is a flat surface's at normal incidence, and the colour is that of its mirror reflection in daylight. They and ε are means over polarisations. The film is free-standing and has that mean ε, and the sunlight is AM1.5G. The sphere is far smaller than the wavelength, and a value for a range is a mean over photon energy. The dip is the lowest clear local minimum from 390 to 750 nm, and its place is only rough.", "The lowest plasmon is taken as the first energy at which ε₁ rises through zero with an ε₂ under 2, or under 5 if that zero is sharp. The strongest peak of energy loss can lie far higher. Over 8 eV ε₁ often grazes zero, so the plasmon can be many eV wide, and another zero could have counted. Its energy hasn't been tested against measurement."], "values": {"unscreened_plasma_energy_of_free_electrons_eV": 2.51, "least_unscreened_plasma_energy_over_polarisations_eV": 1.55, "polarisation_of_plasmon_and_onset": "along c", "lowest_plasmon_eV": 18.89, "interband_onset_eV": null, "reflectance_percent": {"450 nm": 44, "550 nm": 49, "633 nm": 52, "650 nm": 53}, "permittivity_at_633_nm": {"ε1": -0.11, "ε2": 18}, "dip_in_reflectance": {"wavelength_nm": 410, "reflectance_percent": 39}, "interband_ε2": {"0.5 eV": 67, "0.75 eV": 52, "1 eV": 39, "1.25 eV": 25, "1.5 eV": 24, "2 eV": 17, "3 eV": 11, "5 eV": 8.8}, "plasmonic_quality_−ε1/ε2_at_633_nm": 0.01, "colour_CIELAB": {"L*": 75, "a*": 1, "b*": 6, "C*": 6}, "sunlight_absorbed_by_an_opaque_piece_percent": 45, "daylight_through_a_10_nm_film_percent": 28, "width_of_hyperbolic_range_eV": 0.0, "absorption_of_a_small_sphere_in_water_um2_per_um3": {"400 to 700 nm": 16, "700 to 1350 nm": 5.5}, "mean_interband_ε2_from_800_to_2500_nm": 39}, "structure": {"cell": {"a": 9.945, "c": 5.077}, "sites": [["Ti", "4b", 0, 0.5, 0.25], ["Ti", "16k", 0.0792, 0.2217, 0], ["Ga", "4a", 0, 0, 0.25], ["As", "8h", 0.1609, 0.6609, 0]], "relaxed_in": "r²SCAN", "starting_structure": "a guess, made by putting other elements into another crystal's structure, and relaxing or resizing it with learned potentials"}, "ground_state": {"method": "r²SCAN", "program": "dft", "energy_above_hull_meV_per_atom": 0, "magnetic_order": "none"}, "notes_on_the_results": {"notes": ["The free electrons' plasma energy is 2.51 eV (1.5 across c and 3.8 along c). The plasmon is given for light polarised along c, where the crystal conducts best. That polarisation's ε₁ first rises through zero at 1.89 eV, but with an ε₂ of 15 that is too damped to count as a plasmon. The lowest zero that is sharp, or has little loss, is the plasmon at 18.89 eV.", "Up to 8 eV, the mean ε₂ of the transitions between bands has local peaks of 15 at 3.5 eV and 12 at 6.7 eV. For light polarised along c, the ε₂ of the transitions between bands is already over 1 at 0.3 eV, the lowest energy that is looked at, so no onset is given. A clear window, in which it stays under 1 just above the plasmon, is looked for only where the plasmon lies under 5 eV.", "At 633 nm, by axis, ε is −0.83 + 19i across c and 1.3 + 15i along c. Depending on the polarisation, it reflects 54% across c and 47% along c, a contrast of 7 points.", "The absorption of a small sphere of it in water has no strong, clear peak between 0.5 and 5 eV, but rises to 48 μm² per μm³ by 5 eV. The sphere's plasmon needs ε₁ near −3.5 and a small ε₂.", "From 4.68 eV to 5.46 eV, ε₁ is negative for one polarisation and positive for another, and that is the widest of several such stretches. But to count as hyperbolic it has to be larger in size than ε₂ in both, and no such range is 0.05 eV wide. Within that stretch it comes nearest at 5.28 eV, where ε is 1.7 + 9.4i across c and −1.5 + 8.7i along c."]}, "run_times": {"this_property": ["r²SCAN single point with independent-particle optics (16 atoms, 320 k-points, 80-point k-mesh for the optics, 230 bands, k·p interpolation between the k-points): 2.4 min on 4 vCPUs (AMD EPYC)."]}}